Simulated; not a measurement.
{"formula": "CaSc2HfO6", "space_group": "R3", "property": "electronic permittivity and Born charges", "method": {"name": "HSE06 perturbation theory, with the ions held, on the structure from r²SCAN", "program": "dft", "known_error": "In our tests of HSE06 on 19 crystals without moments, the electronic permittivity was typically 2% from the measured one, and at worst 35% too low."}, "notes": ["The indices and the reflectance, at normal incidence, hold well below the gap and above the vibrations, and the polarisability is by Clausius and Mossotti's relation. A single permittivity is a mean over directions, and the single index and the reflectance follow from the mean electronic permittivity. The principal indices are listed lowest first, and the birefringence is their spread.", "Tensors have x along a and y in the plane of a and b, and a Born tensor is that of the atom at its site's listed position, with a row for each direction of the field. An element's sites are numbered in the structure's order.", "The structure's stability wasn't tested in HSE06.", "The values leave out spin–orbit coupling.", "The remaining notes are on the crystal's structure and ground state.", "The gap in r²SCAN is typically 20 to 30% too narrow, by our tests."], "structure": {"cell": {"a": 5.46, "c": 14.464}, "sites": [["Ca", "3a", 0, 0, 0], ["Sc", "3a", 0, 0, 0.2195], ["Sc", "3a", 0, 0, 0.7226], ["Hf", "3a", 0, 0, 0.5134], ["O", "9b", 0.02, 0.3501, 0.7888], ["O", "9b", 0.0764, 0.712, 0.2829]], "relaxed_in": "r²SCAN", "starting_structure": "a calculated one from the Alexandria database"}, "values": {"electronic_permittivity": 3.82, "refractive_index": 1.95, "principal_refractive_indices": [1.918, 1.973, 1.973], "birefringence": 0.055, "reflectance_below_the_gap": 0.104, "electronic_polarisability_Å3_per_formula_unit": 14.4, "electronic_permittivity_tensor": [[3.89, 0, 0], [0, 3.89, 0], [0, 0, 3.68]], "born_charges_e": [{"site": "Ca", "mean": 2.48, "tensor": [[2.54, 0.07, 0], [-0.07, 2.54, 0], [0, 0, 2.35]]}, {"site": "Sc1", "mean": 3.73, "tensor": [[4.08, -0.23, 0], [0.23, 4.08, 0], [0, 0, 3.02]]}, {"site": "Sc2", "mean": 3.91, "tensor": [[3.74, -0.04, 0], [0.04, 3.74, 0], [0, 0, 4.25]]}, {"site": "Hf", "mean": 4.74, "tensor": [[4.95, 0.2, 0], [-0.2, 4.95, 0], [0, 0, 4.33]]}, {"site": "O1", "mean": -2.48, "tensor": [[-2.85, 0.02, 0.6], [0.05, -2.38, -0.52], [0.75, -0.59, -2.22]]}, {"site": "O2", "mean": -2.47, "tensor": [[-2.88, 0.48, -0.05], [0.46, -2.1, 0.39], [-0.09, 0.41, -2.43]]}]}, "ground_state": {"method": "r²SCAN", "program": "dft", "energy_above_hull_meV_per_atom": 49, "magnetic_order": "none"}, "run_times": {"this_property": ["HSE06 single point (10 atoms, 25 k-points): 12 s on 16 vCPUs (Intel Xeon).", "HSE06 DFPT permittivity and Born charges with their ground state (10 atoms, 25 k-points, further k-points of its own for the field's response): 29 s on 16 vCPUs (Intel Xeon).", "Together these used 11 vCPU-minutes."]}}